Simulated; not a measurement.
{"formula": "Ag2HgSiSe2S2", "space_group": "C2", "property": "surface energy and band edges", "of": {"face": "(1 0 0)", "termination": "half a plane of Ag, with Se at 1.44 Å beneath it as cut"}, "method": {"name": "r²SCAN on a slab, with HSE06 for the band edges that are marked so", "program": "dft", "known_error": "In our tests on ten faces, ionisation energies were on average 0.4 eV off in HSE06 and 0.8 in r²SCAN, and up to 1.1 and 1.7 too low (MgO), and seven faces' affinities 0.3 and 0.4 eV off on average, and up to 0.9 and 1.2; the surface energy is untested."}, "notes": ["The cut leaves half of one plane on each side, and a face that ends in a whole plane can have very different values.", "The cut breaks 6.2 Ag–S (2.50 Å) and 6.2 Ag–Se (2.71 Å) bonds per nm², for the two new faces together.", "The slab is bare and stoichiometric. A learned potential (PET-OMat) chose its cut and starting positions, from which r²SCAN relaxed it, with its middle held. A reconstruction may have been missed.", "The values leave out spin–orbit coupling.", "The remaining notes are on the crystal's structure and ground state.", "r²SCAN puts Cu's and Ag's filled d levels too high, so such a compound's gap is typically 0.6 to 1.1 eV too narrow, and can close."], "caution": "Some of these results are doubtful; see the notes after them.", "structure": {"cell": {"a": 13.01, "b": 5.686, "c": 5.719, "beta": 115.34}, "sites": [["Ag", "4c", 0.2474, 0, 0.2932], ["Hg", "2a", 0, 0.567, 0], ["Si", "2b", 0, 0.0476, 0.5], ["Se", "4c", 0.1254, 0.8135, 0.8263], ["S", "4c", 0.1044, 0.2489, 0.3724]], "relaxed_in": "r²SCAN", "starting_structure": "a calculated one from the Open Quantum Materials Database", "slab": {"atoms": 32, "thickness_A": 23.5, "surface_cell": {"a": 5.69, "b": 5.72, "gamma": 90.0}}}, "values": {"surface_energy_J_per_m2": 0.26, "ionisation_energy_eV": 5.11, "electron_affinity_eV": 4.47, "ionisation_energy_hse06_eV": 5.49, "electron_affinity_hse06_eV": 4.23, "gap_at_face_eV": 0.65, "tensile_surface_stress_averaged_over_directions_N_per_m": 0.0, "outer_atoms_move_out_from_slab_middle_A": {"Ag": -1.15}}, "ground_state": {"method": "r²SCAN", "program": "dft", "energy_above_hull_meV_per_atom": 37, "magnetic_order": "none"}, "notes_on_the_results": {"notes": ["Relaxing moves Ag atoms by up to 1.2 Å, so the values are of a face that has rearranged, and may no longer end as it was cut.", "Another cut of this face gives 0.27 J/m²."]}, "run_times": {"this_property": ["The learned potential PET-OMat, first guess at the structure, which DFT may not use (8 atoms): 11 s on 4 vCPUs (AMD EPYC).", "The learned potential PET-OMat, screening and relaxations of candidate slabs, 3 runs (at most 128 atoms): from 73 s (1 face) to 8.0 min (15 faces) on 16 vCPUs (AMD EPYC), summing to 12 min.", "r²SCAN relaxation in a fixed cell, 9 runs (cell with vacuum): from 30 s (24 atoms, 16 k-points, 6 steps) to 3.3 min (64 atoms, 12 k-points, 8 steps) on 16 vCPUs (AMD EPYC), summing to 15 min.", "r²SCAN single point, 22 runs: from 16 s (16 atoms, 105 k-points) to 3.7 min (64 atoms, 48 k-points, cell with vacuum) on 16 vCPUs (AMD EPYC), summing to 27 min.", "r²SCAN single point, 5 runs: from 27 s (8 atoms, 150 k-points) to 61 s (16 atoms, 84 k-points) on 4 vCPUs (AMD EPYC), summing to 3.5 min.", "r²SCAN single point with band energies, 4 runs (cell with vacuum): from 60 s (32 atoms, 25 k-points, bands at 28 k-points) to 2.9 min (64 atoms, 12 k-points, bands at 17 k-points) on 16 vCPUs (AMD EPYC), summing to 7.3 min.", "r²SCAN single point with band energies, 2 runs (8 atoms, bands at 1 k-point): 10 s (75 k-points) and 15 s (5×5×5 k-mesh) on 4 vCPUs (AMD EPYC).", "HSE06 single point with band energies (8 atoms, 75 k-points, bands at 3 k-points): 32 s on 16 vCPUs (AMD EPYC).", "HSE06 single point, 4 runs (cell with vacuum): from 56 s (24 atoms, 9 k-points) to 4.1 min (48 atoms, 6 k-points) on 16 vCPUs (AMD EPYC), summing to 9.9 min.", "Together these used 19 vCPU-hours.", "These runs were for 6 cuts of its faces together."]}}